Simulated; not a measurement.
{"formula": "Zr2Ni6Rh", "space_group": "C2/m", "property": "magnetic ground state among collinear orders", "method": {"name": "r²SCAN", "program": "dft", "known_error": "On metals of V to Ni other than oxides and halides in our tests, it told rightly whether a magnet has a net moment or is an antiferromagnet in 82 of 96, made strong magnets' net moments 14% too large on average, and gave moments to 13 of 22 that have no magnetic order. Its competing phases and elements may have used any of our builds. Put on one zero, their energies agreed within 0.13 meV per atom in nine of ten, but about one magnetic run in fifty ended in another state."}, "notes": ["The moments are spins alone, and a site's is that within a sphere whose radius is about 0.4 of its atom's shortest bond.", "A label such as Ni1 counts that element's sites, in the structure's order.", "Moments that are too large can reverse the polarisation's sign, as they do in iron.", "In our tests r²SCAN made most magnetic metals' net moments too large, a few by over half. A weak moment can be several times too large, and even a large one may not be real."], "caution": "Some of these results are doubtful; see the notes after them.", "structure": {"cell": {"a": 4.635, "b": 8.471, "c": 6.297, "beta": 106.37}, "sites": [["Zr", "4i", 0.3872, 0, 0.7241], ["Ni", "4e", 0.25, 0.25, 0], ["Ni", "8j", 0.1298, 0.1699, 0.3465], ["Rh", "2a", 0, 0, 0]], "relaxed_in": "r²SCAN", "starting_structure": "a calculated one, made by putting other elements into a structure from the Materials Project or the Crystallography Open Database and relaxing it with the learned potential PET-OMat"}, "values": {"magnetic_order": "ferromagnetic", "kind_of_order_is_decided_in_this_method": false, "net_moment_μB_per_formula_unit": 1.07, "magnetisation_T": 0.1, "site_moments_μB": {"Zr": -0.04, "Ni1": 0.23, "Ni2": 0.19, "Rh": 0.08}, "spin_polarisation_at_fermi_level_percent": -23, "list_of_orders": [{"order": "parallel spins", "energy_meV_per_magnetic_atom": 0}, {"order": "no moments", "energy_meV_per_magnetic_atom": 0.4}]}, "ground_state": {"method": "r²SCAN", "program": "dft", "energy_above_hull_meV_per_atom": 39}, "notes_on_the_results": {"notes": ["By their coarse meshes of k-points, the list's energies can be several meV off.", "The polarisation is averaged over about 0.1 eV, and is negative since it favours the minority spin.", "The magnetic order is undecided, since the lowest states are too close to rank with confidence. One of them has no moments, and the values are for another. DFT often gives a metal weak moments that the real one lacks, so this one's may not be real.", "No state is clearly lower than this one, of those found from 27 collinear starts. The list's distances and energies, per Ni, are from rougher runs with fewer k-points, on the structure relaxed from parallel spins. With the two compared states relaxed and with the full k-points, the best other state lies 0.8 meV per Ni higher. One rougher run, whose opposed spins are slight within the atomic spheres, ended 0.2 meV per Ni above parallel spins, and isn't counted among the other states."]}}